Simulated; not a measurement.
{"formula": "YAl3(BO3)4", "space_group": "R32", "property": "relaxed structure and ground state", "method": {"name": "B3LYP", "program": "dft", "in_general": "The crystal is relaxed with density functional theory in a plane-wave PAW code, using B3LYP, a hybrid functional that was fitted to molecules, with a fifth of exact exchange, with spin. DFT starts from a learned potential's guess (PET-MAD or PET-OMat) where that lies near the starting structure, and from the starting structure too where the guess goes far. A few collinear magnetic orders are tried wherever a moment survives, and the relaxation keeps the starting symmetry unless such an order lowers it. All this is at 0 K, for perfectly ordered crystals, without zero-point energy, spin–orbit coupling, a Hubbard U or long-range dispersion forces. Here r²SCAN relaxes each crystal first and searches its magnetic orders. B3LYP then relaxes it again on a coarser k-mesh, and its energy is corrected to the usual mesh by the change that r²SCAN shows between the two. In HSE06, where we tested it, that leaves an error of about 2 meV per atom in an insulator, and up to 20 in a metal. Where both functionals give a crystal no moments and a gap of over 0.15 eV, and r²SCAN shows that the coarser mesh displaces its structure, that is corrected in the same way."}, "values": {"volume_Å3_per_atom": 9.15, "density_g_per_cm3": 3.68, "formation_energy_eV_per_atom": -3.134, "band_gap_eV": 7.62, "least_direct_gap_eV": 7.67, "magnetic_order": "none"}, "structure": {"cell": {"a": 9.313, "c": 7.309}, "sites": [["Y", "3a", 0, 0, 0], ["Al", "9d", 0.4448, 0, 0], ["B", "3b", 0, 0, 0.5], ["B", "9e", 0.5566, 0, 0.5], ["O", "9e", 0.1484, 0, 0.5], ["O", "9e", 0.4086, 0, 0.5], ["O", "18f", 0.0323, 0.8155, 0.1882]], "relaxed_in": "B3LYP", "starting_structure": "a calculated one from the Materials Project", "before_relaxation": {"space_group": "R32", "cell": {"a": 9.365, "c": 7.312}, "sites": [["Y", "3a", 0, 0, 0], ["Al", "9d", 0.4448, 0, 0], ["B", "3b", 0, 0, 0.5], ["B", "9e", 0.5565, 0, 0.5], ["O", "9e", 0.1486, 0, 0.5], ["O", "9e", 0.4082, 0, 0.5], ["O", "18f", 0.0324, 0.8159, 0.1882]]}}, "notes_on_the_results": {"notes": ["Relaxed YAl₃(BO₃)₄: space group R32, 20 atoms in the primitive cell, 9.15 Å³ per atom, 3.68 g/cm³", "Neighbours: Y has 6 O at 2.33 Å [distorted YO₆ trigonal prism; 6 more O at 3.07 Å]. Al has 6 O (2 at 1.87, 2 at 1.93 and 2 at 1.94 Å) [AlO₆ octahedron, angles 77 to 98°]. B1 and B2 have 3 O at 1.37 to 1.38 Å. O1 and O2 have 1 B at 1.38 Å and 2 Al at 1.93 to 1.94 Å. O3 has 1 B at 1.37 Å, 1 Al at 1.87 Å (B–O–Al 134°) and 1 Y at 2.33 Å. The shortest Al–Al distance is 3.03 Å and Y–Al 3.66 Å.", "Formation energy: −3.134 eV per atom, from hcp Y (space group P6_3/mmc, antiferromagnetic in the lowest state that our search found in B3LYP, unlike the real metal), fcc Al (space group Fm-3m), α-rhombohedral B (space group R-3m) and O₂ molecules.", "Magnetism: no moments.", "r²SCAN had relaxed the crystal to 8.99 Å³ per atom.", "Band gap (B3LYP): 7.62 eV, indirect, from the zone-boundary point k = (0, 1, 0.5) to a point near k = (0.04, 0, 0.55). The least direct gap is 7.67 eV, at a point near k = (0.25, 0, 0.55). On this structure r²SCAN's gap is 6.05 eV, and its least direct gap is 6.11 eV. Here k is in the reciprocal axes of the conventional cell."]}, "run_times": {"this_calculation": ["r²SCAN single point, 4 runs (20 atoms): from 4 s (3×3×3 k-mesh) to 12 s (208 k-points) on 4 vCPUs (AMD EPYC), summing to 38 s.", "r²SCAN relaxation (20 atoms, 4×4×4 k-mesh, 6 steps): 11 s on 4 vCPUs (AMD EPYC).", "B3LYP relaxation (20 atoms, 3×3×3 k-mesh, 6 steps): 41 s on 16 vCPUs (Intel Xeon).", "r²SCAN single point with band energies (20 atoms, 4×4×4 k-mesh, bands at 64 k-points): 7 s on 16 vCPUs (AMD EPYC).", "r²SCAN single point with band energies, 2 runs (20 atoms, 4×4×4 k-mesh): 9 s (bands at 24 k-points) and 15 s (bands at 53 k-points) on 4 vCPUs (AMD EPYC).", "B3LYP single point with band energies (20 atoms, 28 k-points, bands at 5 k-points): 23 s on 16 vCPUs (AMD EPYC).", "Together these used 24 vCPU-minutes."]}}